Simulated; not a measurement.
{"formula": "CuCrO2", "space_group": "R-3m", "property": "the electronic and static permittivities, Born charges and optical vibrations at Γ", "method": {"name": "the dielectric response, starting from the crystal as relaxed in PBE+U (U = 2.8 eV on Cr)", "program": "our DFT code", "run_in": "PBE+U", "as_run": ["Our DFT code calculated the response to a field and the vibrations at Γ by perturbation theory in PBE+U, for the relaxed crystal, in its magnetic order."], "by_quantity": ["birefringence: PBE+U, of the electrons alone, at long wavelengths; in size", "refractive index: PBE+U, of the electrons alone, at long wavelengths"], "in_general": "Perturbation theory gives the electronic permittivity and, except in most magnets, the Born charges. Where it can't take the ground state's functional, another stands in. Harmonic vibrations give the ions' part. Against measurements, r²SCAN's electronic permittivity was typically 5% off (HSE06's 2%), at worst 31% high or 66% low, and the top frequency 3%. Across 120 crystals, r²SCAN's static permittivity was typically 4% off below 20, and 21% above. Our DFT code gives the electrons' response and force constants. A repeat uses VASP. Our own scripts take slopes where runs give only forces or Berry phases, impose symmetry and sum rules, find the modes, and apply Gonze and Lee's formulas."}, "notes": ["Our DFT code calculated the response to a field and the vibrations at Γ by perturbation theory in PBE+U, for the relaxed crystal, in its magnetic order."], "values": {"electronic_permittivity": 7.43, "static_permittivity": 10.4, "refractive_index": 2.725, "birefringence": 0.254, "lowest_optical_vibration_at_Γ_in_cm⁻¹": 142, "highest_vibration_at_Γ_without_the_longitudinal_shift_in_cm⁻¹": 661, "highest_vibration_at_Γ_with_the_longitudinal_shift_in_cm⁻¹": 710}, "structure": {"cell": {"a": 3.035, "c": 17.102}, "sites": [["Cu", "3a", 0, 0, 0], ["Cr", "3b", 0, 0, 0.5], ["O", "6c", 0, 0, 0.1083]], "relaxed_in": "PBE+U (U = 2.8 eV on Cr)", "starting_structure": "a measured one from the Crystallography Open Database"}, "notes_on_the_results": {"notes": ["Electronic permittivity ε∞, with the ions held: 7.88 in the plane of a and b and 6.52 along c, with a mean of 7.43. Well below the gap and above the vibrations, the mean gives a refractive index of 2.725, and the birefringence is 0.254, with the lower index for a field along c.", "Born charges in e, as means over directions: Cu +0.80 (principal values +0.48, +0.48 and +1.44), Cr +3.16 (principal values +2.07, +3.71 and +3.71), O −1.98 (principal values −2.10, −2.10 and −1.75).", "Static permittivity, with the ions free and the cell held: 11.6 in the plane of a and b and 7.83 along c, with a mean of 10.4. Of the 2.94 that the ions add to the mean, 2.50 comes from the vibration at 486 cm⁻¹ (kinetic energy 68% O and 31% Cr) and 0.42 from that at 650 cm⁻¹ (78% O, 11% Cr and 11% Cu). The polar vibrations' mean frequency, weighted by what each adds and taken over inverse squares, is 502 cm⁻¹. That leaves out those under 486 cm⁻¹, which together add only 0.03.", "Optical vibrations at Γ, without the longitudinal shift, in cm⁻¹: 142* (×2), 360*, 435 (×2), 486* (×2), 650*, 661. Those marked * are infrared-active. The lowest one's kinetic energy is 56% Cu, 34% Cr and 10% O, and the highest one's 100% O. With the field that a long polar wave brings, the highest frequency in any direction is 710 cm⁻¹, and that vibration's kinetic energy is 78% O and 12% Cr."]}, "run_times": {"this_calculation": ["Our DFT code, PBE+U DFPT Γ-point phonons, permittivity and Born charges with their ground state (8 atoms, 196 k-points, 448-point k-mesh for the field's response in a reduced basis, spin-polarised): 5.0 min on 16 vCPUs (Intel Xeon)."]}}